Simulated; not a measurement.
{"formula": "YGa2Ge", "space_group": "P4/mmm", "property": "plasma frequency and Fermi velocity", "method": {"name": "r²SCAN", "program": "The DFT code and BoltzTraP2 26.3.1", "known_error": "In our tests on 28 metals, its plasma frequencies missed the measured ones by 13% in the median and were mostly too high, most of all in the magnets Fe and FeSn, at 1.7 and 2.6 times the measured."}, "notes": ["BoltzTraP2 interpolated the bands from 1584 irreducible k-points. The sums over the Fermi surface are at 300 K, without spin–orbit coupling. The plasma frequency is Drude's, unscreened. All electrons are taken to have one mean free path λ, which isn't calculated. Correlations that make electrons heavier are left out."], "structure": {"cell": {"a": 4.198, "c": 4.411}, "sites": [["Y", "1a", 0, 0, 0], ["Ga", "2e", 0, 0.5, 0.5], ["Ge", "1c", 0.5, 0.5, 0]], "relaxed_in": "r²SCAN", "starting_structure": "a calculated one from the Alexandria database"}, "values": {"plasma_frequency_eV": 7.58, "rms_fermi_velocity_1e5_m_per_s": 10.5, "resistivity_times_mean_free_path_1e-16_ohm_m2": 9.79, "lowest_plasma_frequency_eV": 7.4, "highest_plasma_frequency_eV": 7.92, "resistivity_times_mean_free_path_along_best_axis_1e-16_ohm_m2": 9.01, "resistivity_times_mean_free_path_along_worst_axis_1e-16_ohm_m2": 10.2}, "ground_state": {"method": "r²SCAN", "program": "dft", "energy_above_hull_meV_per_atom": 90, "magnetic_order": "none"}, "notes_on_the_results": {"notes": ["The plasma frequency is 7.40 eV in the ab plane and 7.92 along c, with a root mean square of 7.58. On their own k-mesh, these sums have 0.39 states per eV and atom at the Fermi level.", "The resistivity times λ is 10.2 × 10⁻¹⁶ Ω m² in the ab plane and 9.01 along c, with a harmonic mean of 9.79."]}, "run_times": {"this_property": ["r²SCAN single point with band energies, 6 runs (4 atoms, 588 k-points): from 9 s (bands at 100 k-points) to 13 s (bands at 320 k-points) on 4 vCPUs (AMD EPYC), summing to 68 s.", "r²SCAN single point with band energies (4 atoms, 588 k-points, bands at 1,584 k-points): 9 s on 16 vCPUs (AMD EPYC).", "BoltzTraP2, band interpolation and Boltzmann transport, 4 runs (4 atoms): from 6 s (3 bands, 100 irreducible k-points) to 21 s (4 bands, 1,584 irreducible k-points) on 4 vCPUs (Intel Xeon), summing to 45 s.", "Together these used 9.9 vCPU-minutes."]}}